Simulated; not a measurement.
{"formula": "MoCr2MnAl2", "space_group": "P4mm", "property": "magnetic ordering temperature, exchange couplings and magnons", "method": {"name": "r²SCAN linear response, with a classical Monte Carlo", "program": "The DFT code and UppASD 6.0.2"}, "notes": ["The spins are turned slightly, with all the electrons free to relax, and the energy is mapped on E = −Σ J e·e over pairs of unit vectors, so a positive J favours parallel spins.", "The model leaves out anisotropy, which can hold a collinear order against a small gain.", "The Curie–Weiss temperature is much rougher than an ordering temperature, and can have the wrong sign where couplings compete.", "A coupling's neighbours are the number of such pairs that an atom of its first site has, on average.", "An element's sites are numbered as they come in the structure.", "The remaining notes are on the crystal's structure and ground state.", "r²SCAN puts the magnetic metals Cr, Fe and Co too low in energy beside many of their compounds, so one that has been made can seem unstable, most of all where that element is among its competing phases.", "r²SCAN can give a metal moments that are too large, or that the real one lacks, and can choose the wrong order.", "r²SCAN's large moments on Cr made several metals' volumes over 5% too large in our tests."], "caution": "Some of these results are doubtful; see the notes after them.", "values": {"curie_temperature_K": null, "mean_field_temperature_K": null, "curie_weiss_temperature_K": -2270, "model_keeps_the_order": false, "magnon_bandwidth_meV": null, "mean_spins_with_what_they_induce_μB": {"Cr1": 2.83, "Cr2": 2.28, "Mn": 1.71}, "chief_couplings": [{"pair": "Cr1–Cr2", "distance_Å": 2.53, "neighbours": 4, "spins": "opposed", "J_meV": -176.7}, {"pair": "Cr2–Mn", "distance_Å": 2.98, "neighbours": 1, "spins": "parallel", "J_meV": -124.5}, {"pair": "Cr2–Mn", "distance_Å": 4.29, "neighbours": 4, "spins": "parallel", "J_meV": 14.4}, {"pair": "Cr2–Mn", "distance_Å": 5.84, "neighbours": 1, "spins": "parallel", "J_meV": 21.6}, {"pair": "Cr1–Cr1", "distance_Å": 3.08, "neighbours": 4, "spins": "parallel", "J_meV": -3.2}, {"pair": "Cr2–Cr2", "distance_Å": 3.08, "neighbours": 4, "spins": "parallel", "J_meV": -7.2}, {"pair": "Mn–Mn", "distance_Å": 3.08, "neighbours": 4, "spins": "parallel", "J_meV": 33.9}, {"pair": "Cr1–Mn", "distance_Å": 4.8, "neighbours": 4, "spins": "opposed", "J_meV": -13.7}, {"pair": "Cr1–Mn", "distance_Å": 5.04, "neighbours": 4, "spins": "opposed", "J_meV": -11.3}]}, "structure": {"cell": {"a": 3.082, "c": 8.826}, "sites": [["Mo", "1a", 0, 0, 0], ["Cr", "1a", 0, 0, 0.3576], ["Cr", "1b", 0.5, 0.5, 0.5041], ["Mn", "1b", 0.5, 0.5, 0.8421], ["Al", "1a", 0, 0, 0.6786], ["Al", "1b", 0.5, 0.5, 0.1768]], "relaxed_in": "r²SCAN", "starting_structure": "a calculated one, made by putting other elements into a structure from the Materials Project or the Crystallography Open Database and relaxing it with the learned potential PET-OMat"}, "ground_state": {"method": "r²SCAN", "program": "dft", "energy_above_hull_meV_per_atom": 104, "magnetic_order": "ferrimagnetic"}, "notes_on_the_results": {"notes": ["In this calculation it is a metal. The moment on Mo (0.95 μB) counts as induced, and not as a spin. Induced moments are by Hirshfeld's partitioning.", "All of one atom's couplings add up to: Cr1 +815, Cr2 +652, Mn +126 meV. In such a sum each counts as positive where it favours this order. The model fades them out between 12 and 24 Å, and each sum is of the faded ones, though the chief couplings are given whole. In the model, parallel spins lie 516 meV per spin above this order, with the structure held.", "Cooled in UppASD, the model ends in a spiral or canted state, 12 meV per spin below this order. That gain is 4.3% of the cooled state's energy. In that state the Cr2–Mn pairs at 2.98 Å that are parallel in this order have a mean cosine of −0.93, and the Cr2–Mn pairs at 4.29 Å that are parallel in this order have a mean cosine of −0.89.", "In a classical Monte Carlo (UppASD) the cooled state orders at 1620 K, against 2870 K in mean field. Since that state isn't the collinear order that was calculated, neither of its temperatures is given as a value. Couplings from small turns may not hold so far from the calculated order, so they suggest only that turning some spins would lower it. In a ferrimagnet the Curie–Weiss temperature describes only the susceptibility far above the transition, and says little about the transition itself.", "The response is on a k-mesh of 1,024 points, with a smearing of 0.1 eV.", "A metal's distant couplings converge slowly. In our test on 142 metals of up to 16 atoms, by the force theorem, a k-mesh 1.5 times as fine, with the couplings faded out by 36 Å, changed the mean-field temperature by a median 1%. It changed those stiffnesses and magnon speeds that we would give as values by a median 3%, and one in ten by over 14%, and it reversed the order's stability against small turns in 9 of the metals."]}, "run_times": {"this_property": ["r²SCAN single point (6 atoms, 243 k-points, spin-polarised, light settings): 8 s on 4 vCPUs (AMD EPYC).", "r²SCAN single point with exchange couplings (6 atoms, 1,024 k-points, spin-polarised): 11 min on 4 vCPUs (Intel Xeon).", "UppASD, classical Heisenberg Monte Carlo temperature scan with the model's ground state (3 spins and 3,116 couplings per cell, supercells of some thousands of spins): 15 min on 4 vCPUs (AMD EPYC).", "Together these used 1.8 vCPU-hours."]}}